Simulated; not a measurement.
{"subject": "GaSb with Bi on 3.12% of the Sb sites (5.5×10²⁰ cm⁻³)", "series": ["Dopants on 3.12% of the Sb sites of GaSb (5.5×10²⁰ cm⁻³)", "Bi on Sb in GaSb"], "host": {"name": "GaSb", "space_group": "F-43m", "conventional_vectors_ang": {"a": [0.0, 0.0, -6.105], "b": [0.0, 6.105, 0.0], "c": [6.105, 0.0, 0.0]}, "about": "Its lattice was relaxed beforehand in our DFT code, with r²SCAN+rVV10.", "conduction_edge_at": "Γ", "valence_edge_at": "Γ"}, "cell": {"about": "One neutral dopant in a periodic cell with the undoped lattice, so the dopants form an ordered array, all of them substitutional, with no pairs, clusters or compensating defects. It doesn't show whether so much can be dissolved, or how much of it would be active in a real sample. In particular, one neutral dopant can't form a negative DX centre by taking another's electron.", "formula": "Ga32Sb31Bi", "nearest_dopants_apart_ang": 12.2, "vectors_ang": [[12.209, 0.0, 0.0], [0.0, 12.209, 0.0], [0.0, 0.0, 12.209]]}, "structure": {"method": "r²SCAN in VASP 6.6.1 (our patched build), on a k-mesh of 3×3×3, through Γ, with our own optimiser. PBEsol first relaxed 6 starts with no symmetry in a cell of 64 atoms: the dopant on its site, with its neighbours moved out or in, with a bond broken in either of two ways, and shaken. r²SCAN then relaxed the lowest few there, each with the symmetry that it nearly had, and the best once more with no symmetry and a bond stretched. A form with less symmetry is taken only if it's lower by about 0.03 eV. In r²SCAN, a dopant whose valence differs from the replaced atom's began with a moment, and unless one is given lost it, or was lower without it. A hybrid's own relaxation, which wasn't run, might trap a carrier that this leaves free.", "site": "Sb site, beside 4 Ga", "point_group": "-43m", "keeps_the_site's_symmetry": true, "dopant's_move_ang": 0.0, "bonds_ang": ["Ga 2.702", "Ga 2.702", "Ga 2.702", "Ga 2.702"], "the_replaced_atom's_bonds_ang": ["Ga 2.643", "Ga 2.643", "Ga 2.643", "Ga 2.643"], "atoms_near_the_dopant_ang": ["Bi 0.000 0.000 0.000", "Ga -1.560 1.560 1.560", "Ga -1.560 -1.560 -1.560", "Ga 1.560 1.560 -1.560", "Ga 1.560 -1.560 1.560"]}, "lattice_strain": {"method": "r²SCAN in VASP 6.6.1 (our patched build): the doped cell's stress, less the undoped cell's and corrected for the plane waves' cutoff and the forces left on its atoms, over the host's stiffness. This is the strain that would free the cell, to first order, averaged over the dopant's orientations. It includes the free carriers' own effect. The bands below are at the undoped lattice, and the gap's further change is the undoped host's under this strain, in r²SCAN.", "known_error": "Against measured lattices, for 17 dopants in Si, Ge, diamond, GaAs, GaSb and two oxides, the median error in the strain over the dopants' density was 0.25 Å³, or 9%, with every sign right, which passed our check. In those oxides, Nb's in SrTiO₃ was 1% too large, and Sn's in In₂O₃ 37% too small. It has no layered host.", "mean_linear_strain_percent": 0.103, "linear_strain_over_the_dopants'_density_ang3": 1.87, "gap's_further_change_eV": -0.023}, "bands": {"method": "Each method is a self-consistent run in VASP 6.6.1 (our patched build) on the structure above, with a Gaussian smearing of 0.08 eV and no spin–orbit coupling. Our own script unfolds its orbitals by projecting them on the host's Bloch states. A doped cell's band edge is where most of the weight of the host's edge state has gone, so the dopant's own states may lie in the gap beyond it. Where the dopant splits degenerate states, an edge or valley is the mean of those that fold onto one k-point of the cell. Changes are from the same cell with no dopant, and an edge's own shift is against the mean potential at the cores of the host's atoms beyond the dopant's neighbours. A share on an atom is that of the weight within all the atoms' spheres. Carriers count as free where over half of their orbital (or 35%, if that gives a whole number of them) lies on the host's few states nearest the edge, or nearly all on its nearest dozen, and the edge itself holds some. Two filled orbitals that share one such state evenly count as one. The plane waves reach 430 eV, with the PAW files Bi_d_GW, Ga_d_GW and Sb_GW. The array folds host states near the conduction edge onto each other, and the dopant's self-consistent potential mixes them. The scattering potential is the root-mean-square matrix element between those that first become nearly level, about 0.14 eV from the edge and 0.89 Å⁻¹ apart, times the cell's volume. Where a second band is nearly level at the same wavevector, the mean includes the element with it too, which may be zero by symmetry. In the Born approximation the rate of scattering between them goes as its square. It isn't a mobility, and says nothing of scattering between other states. It's left out where the dopant mixes them strongly with further levels.", "known_error": "For 11 isovalent dopants in tetrahedral hosts and In₂O₃, HSE06's change of gap, with the lattice free, always had the measured sign, and a median error of 0.02 eV, or 18% (15 to 34% in the meta-GGAs). It missed our check on the differences between one host's dopants. In our tests on F in ZnO and Al in Si, a cutoff of 620 eV with finer grids moved the meta-GGAs' change of gap, Fermi level and mass by at most 1%. For Al in 54 atoms of Si, a finer k-mesh moved HSE06's by 3%, 1% and under 1%. The array's shape matters. For 147 dopants in two shapes of cell, scaled to one concentration, r²SCAN's change of gap differed by a median of 0.012 eV (28% of it), and for one in ten by over 0.04 eV, or more than its own size. ", "r²SCAN, a meta-GGA": {"k_mesh": "5×5×5, through Γ", "spin": "It was run without spin.", "outcome": "It gives no free carriers.", "gap_change_eV": -0.044, "conduction_edge": {"shift_eV": -0.026, "weight_kept_percent": 100, "on_the_dopant_percent": 2.2}, "valence_edge": {"shift_eV": 0.018, "weight_kept_percent": 100, "on_the_dopant_percent": 2.5}, "gap_between_the_cell's_filled_and_empty_bands_at_the_k_points_run_eV": 0.457, "next_valleys": [{"band": "conduction", "at": "L", "from_the_edge_when_undoped_eV": 0.194, "change_eV": 0.017}, {"band": "conduction", "at": "0.81 of the way from Γ to X", "from_the_edge_when_undoped_eV": 0.557, "change_eV": 0.033}], "conduction_band_at_the_level_that_one_electron_for_each_dopant_would_reach": {"slope_over_the_undoped_band's": 1.01, "at_each_pair_of_k_points": [1.01, 1.01, 1.01, 1.01], "with_only_the_seven_nearest_put_down_to_the_array": 1.01, "with_the_array's_own_slowing": 1.01, "weight_kept_percent": 99, "on_the_dopant_percent": 1.6, "mostly_in_its_shell": "s", "on_the_replaced_atom_when_undoped_percent": 1.6}, "scattering_potential_for_electrons_eV_ang3": 21.0}, "TASK, a meta-GGA made for band gaps": {"k_mesh": "5×5×5, through Γ", "spin": "It was run without spin.", "outcome": "It gives no free carriers.", "gap_change_eV": -0.048, "conduction_edge": {"shift_eV": -0.026, "weight_kept_percent": 100, "on_the_dopant_percent": 2.3}, "valence_edge": {"shift_eV": 0.022, "weight_kept_percent": 100, "on_the_dopant_percent": 2.7}, "next_valleys": [{"band": "conduction", "at": "L", "from_the_edge_when_undoped_eV": 0.225, "change_eV": 0.019}, {"band": "conduction", "at": "0.81 of the way from Γ to X", "from_the_edge_when_undoped_eV": 0.684, "change_eV": 0.037}], "conduction_band_at_the_level_that_one_electron_for_each_dopant_would_reach": {"slope_over_the_undoped_band's": 1.01, "at_each_pair_of_k_points": [1.01, 1.01, 1.01, 1.01], "with_only_the_seven_nearest_put_down_to_the_array": 1.0, "with_the_array's_own_slowing": 1.0, "weight_kept_percent": 99, "on_the_dopant_percent": 1.7, "mostly_in_its_shell": "s", "on_the_replaced_atom_when_undoped_percent": 1.6}, "scattering_potential_for_electrons_eV_ang3": 28.0}, "LAK, a meta-GGA made for gaps and bonding": {"k_mesh": "5×5×5, through Γ", "spin": "It was run without spin.", "outcome": "It gives no free carriers.", "gap_change_eV": -0.054, "conduction_edge": {"shift_eV": -0.034, "weight_kept_percent": 99, "on_the_dopant_percent": 3.2, "split_between": [{"shift_eV": -0.048, "weight_percent": 87}, {"shift_eV": 0.073, "weight_percent": 12}]}, "valence_edge": {"shift_eV": 0.021, "weight_kept_percent": 100, "on_the_dopant_percent": 2.6}, "next_valleys": [{"band": "conduction", "at": "L", "from_the_edge_when_undoped_eV": 0.126, "change_eV": 0.022}, {"band": "conduction", "at": "0.81 of the way from Γ to X", "from_the_edge_when_undoped_eV": 0.455, "change_eV": 0.041}], "conduction_band_at_the_level_that_one_electron_for_each_dopant_would_reach": {"slope_over_the_undoped_band's": 1.01, "at_each_pair_of_k_points": [1.01, 1.01, 1.01, 1.01], "with_only_the_seven_nearest_put_down_to_the_array": 1.0, "with_the_array's_own_slowing": 1.0, "weight_kept_percent": 99, "on_the_dopant_percent": 1.8, "mostly_in_its_shell": "s", "on_the_replaced_atom_when_undoped_percent": 1.6}, "scattering_potential_for_electrons_eV_ang3": 31.0}, "no_result": {"HSE06": "It wasn't run in this cell."}}, "run_times": ["PBEsol relaxation of a doped cell in VASP, 6 runs (64 atoms): 127 to 246 s each on 16 vCPUs (AMD EPYC).", "r²SCAN relaxation of a doped cell in VASP, 2 runs (64 atoms): 940 to 2,680 s each on 32 vCPUs (AMD EPYC).", "r²SCAN stress of the doped cell in VASP (64 atoms): 2,271 s on 32 vCPUs (AMD EPYC).", "r²SCAN stress of the undoped cell in VASP (64 atoms): 1,330 s on 32 vCPUs (Intel Xeon).", "r²SCAN bands of the doped cell in VASP (64 atoms): 1,693 s on 32 vCPUs (AMD EPYC).", "r²SCAN bands of the undoped cell in VASP (64 atoms): 1,510 s on 32 vCPUs (AMD EPYC).", "TASK bands of the doped cell in VASP (64 atoms): 2,447 s on 32 vCPUs (Intel Xeon).", "TASK bands of the undoped cell in VASP (64 atoms): 1,824 s on 32 vCPUs (AMD EPYC).", "LAK bands of the doped cell in VASP (64 atoms): 1,019 s on 32 vCPUs (Intel Xeon).", "LAK bands of the undoped cell in VASP (64 atoms): 1,445 s on 32 vCPUs (Intel Xeon)."]}